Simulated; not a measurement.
{"material": "amorphous Ta₇₅Zn₁₉Ti₆ oxide", "family": "optical oxide films and glasses", "design": {"base": "Ta", "second": "Zn", "second_percent": 19, "third": "Ti", "third_percent": 6, "fourth": null, "fourth_percent": 0}, "nominal_atomic_percent": {"O": 68.6, "Ta": 23.55, "Ti": 1.88, "Zn": 5.97}, "method": "One cell of this glass, which learned potentials quenched from the melt and DFT then relaxed. One cell's values scatter about the glass's. Springs kept the hot anions from pairing. So fast a quench leaves more disorder than a real glass has, and the composition may really crystallise or unmix. VASP then calculated the cells in r²SCAN+rVV10 at one k-point, without spin. A cell counts as relaxed if no force is over 0.15 eV/Å. A learned potential proposes how the ions follow a strain or a field, and directions in which it slides are pinned. That can leave one cell's modulus a fifth too high. The moduli are Voigt's averages, an upper bound. Neighbours are counted within 1.32 times the cation's usual distance to its three nearest anions, and their means are over the cations. The mean bond length averages each kind of bond's median. The formation energy is from the elements' crystals and molecules, whose runs had their own cutoff and k-meshes, with no correction. The electrons' responses are plain r²SCAN's. The spectrum is of independent electrons on a finer mesh, with the empty bands raised by HSE06's shift. Tauc's line is fitted where α is 30,000 to 200,000 per cm, and no gap is given where it ends well below the cells' lowest transitions. The index is at 633 nm, from ε∞ in a finite field, with that spectrum's dispersion.", "check_against_measurements": {"summary": "Against measurements on dense films and bulk glasses of oxides and oxynitrides, this method's mean error, and its root-mean-square error in a change, were: density 1% low and 5% (45 cases); Young's modulus 18% low and 21% (29 cases); index 1% high and 3% (34 cases); dielectric constant κ 3% low and 37% (76 cases); Tauc gap 13% low and 23% (31 cases, and 1 with no value). Over amorphous materials of all sorts, they were 1% high and 2% for 50 bond lengths, and 1% high and 13% for 53 coordination numbers. No formation energy or thermal conductivity was compared.", "properties": {"density": {"bar": "met", "least_change_taken_as_resolved": "12%"}, "Young's modulus": {"bar": "missed, with an error in a change of 21% (23% among films), against a bar of 11% and 64% for predicting no change", "least_change_taken_as_resolved": "26%"}, "refractive index": {"bar": "missed, with an error in a change of 4.1% among films, against a bar of 3.5% and 19% for predicting no change", "least_change_taken_as_resolved": "7%"}, "dielectric constant κ": {"bar": "missed, with an error in a change of 37% (45% among films), against a bar of 15% and 90% for predicting no change", "least_change_taken_as_resolved": "57%"}, "Tauc gap": {"bar": "missed, with an error in a change of 23%, against a bar of 9% and 39% for predicting no change", "least_change_taken_as_resolved": "26%"}, "mean bond length": {"bar": "missed, with an error in a change of 2.7% among films, against a bar of 2% and 22% for predicting no change", "least_change_taken_as_resolved": "4%"}, "mean coordination number": {"bar": "missed, with an error in a change of 13% (15% among films), against a bar of 10% and 69% for predicting no change", "least_change_taken_as_resolved": "17%"}}}, "atoms_in_the_cell": {"O": 70, "Ta": 24, "Ti": 2, "Zn": 6}, "density_g_per_cm3": 6.972, "youngs_modulus_gpa": 82.957, "mean_coordination": 5.469, "mean_bond_length_angstrom": 1.966, "formation_energy_ev_per_atom": -2.852, "static_dielectric_constant": 17.371, "refractive_index": 2.066, "tauc_gap_ev": 4.526, "bulk_modulus_gpa": 56.918, "shear_modulus_gpa": 32.996, "electronic_dielectric_constant": 4.096, "hse06_gap_between_levels_at_gamma_ev": 4.499, "failures": [], "structure_from_the_learned_potential": {"cubic_cell_side_angstrom": 11.274, "positions_angstrom": {"O": [[3.778, 5.539, 10.153], [3.463, 10.602, 9.138], [8.11, 7.191, 1.824], [7.655, 8.22, 10.533], [10.842, 9.553, 1.92], [1.967, 4.824, 3.553], [4.898, 1.7, 10.647], [6.658, 0.646, 8.461], [6.023, 6.637, 9.247], [5.819, 2.761, 6.121], [4.964, 8.039, 0.071], [8.21, 0.698, 10.811], [8.185, 7.725, 6.962], [10.951, 3.586, 3.855], [6.321, 9.214, 7.894], [3.262, 3.314, 0.905], [5.533, 8.621, 2.881], [9.831, 2.486, 2.014], [3.099, 3.02, 5.183], [8.804, 6.047, 9.487], [2.943, 7.246, 4.196], [1.555, 2.586, 9.763], [7.02, 9.709, 4.831], [2.889, 6.073, 7.123], [0.764, 4.93, 9.226], [6.156, 3.118, 1.37], [7.269, 3.131, 9.401], [10.415, 7.486, 0.162], [5.393, 0.532, 4.871], [4.029, 8.108, 8.835], [9.215, 8.591, 4.042], [9.312, 10.791, 8.317], [0.181, 0.991, 0.257], [4.09, 6.098, 1.785], [0.738, 5.76, 5.508], [4.737, 9.056, 5.614], [1.36, 9.192, 10.55], [0.586, 8.341, 4.139], [10.911, 10.317, 5.787], [2.26, 8.675, 6.778], [1.474, 7.33, 8.849], [6.918, 7.134, 4.63], [7.483, 10.039, 2.367], [0.953, 11.1, 3.602], [5.841, 10.365, 10.399], [9.18, 4.855, 0.678], [5.222, 6.857, 6.668], [6.774, 5.639, 0.235], [5.173, 4.291, 8.086], [8.397, 2.186, 7.255], [0.914, 10.27, 8.053], [0.361, 1.537, 7.609], [10.334, 4.767, 7.488], [2.856, 0.728, 0.686], [2.7, 0.399, 6.042], [10.659, 5.926, 2.881], [0.605, 1.868, 5.181], [9.935, 2.411, 9.502], [3.778, 1.525, 2.945], [1.313, 3.899, 7.0], [2.288, 9.478, 1.734], [10.639, 7.317, 7.446], [3.798, 10.295, 3.461], [5.688, 0.34, 1.828], [0.68, 3.956, 0.944], [7.682, 4.991, 6.947], [1.332, 1.859, 2.398], [4.257, 1.531, 7.771], [1.517, 6.983, 1.769], [9.728, 0.285, 3.634]], "Ta": [[4.243, 1.654, 5.869], [8.499, 1.052, 8.84], [3.525, 7.687, 5.917], [2.26, 9.099, 8.815], [0.889, 5.973, 7.685], [10.599, 9.82, 3.927], [8.701, 6.748, 0.051], [4.47, 5.936, 8.374], [6.548, 8.348, 6.126], [11.023, 1.652, 3.432], [7.514, 8.248, 3.207], [4.926, 0.525, 9.244], [5.704, 10.543, 3.469], [1.338, 3.74, 5.093], [9.023, 6.155, 7.686], [0.729, 8.523, 0.902], [2.521, 0.049, 2.513], [5.965, 8.601, 9.628], [0.156, 3.136, 8.579], [4.991, 6.217, 0.18], [0.928, 6.56, 3.735], [1.562, 2.187, 0.329], [6.922, 3.389, 7.53], [4.687, 2.044, 1.299]], "Ti": [[10.441, 4.316, 1.902], [0.994, 0.216, 6.561]], "Zn": [[7.095, 10.828, 0.615], [3.662, 8.085, 2.501], [9.662, 1.457, 0.386], [7.254, 3.77, 11.188], [10.405, 9.371, 7.521], [2.501, 4.919, 1.684]]}}, "structure_relaxed_by_dft": {"cubic_cell_side_angstrom": 11.233, "positions_angstrom": {"O": [[3.726, 5.498, 10.138], [3.436, 10.577, 9.104], [8.127, 7.111, 1.848], [7.574, 8.212, 10.541], [10.742, 9.521, 1.894], [1.937, 4.816, 3.535], [4.868, 1.74, 10.615], [6.609, 0.735, 8.388], [5.943, 6.613, 9.287], [5.797, 2.736, 6.056], [4.894, 8.039, 0.112], [8.203, 0.677, 10.744], [8.199, 7.775, 7.003], [10.886, 3.577, 3.812], [6.272, 9.211, 7.887], [3.297, 3.309, 0.953], [5.538, 8.527, 2.905], [9.812, 2.484, 1.951], [3.068, 3.025, 5.171], [8.725, 6.039, 9.429], [2.927, 7.218, 4.165], [1.562, 2.556, 9.758], [7.026, 9.632, 4.817], [2.866, 6.056, 7.071], [0.8, 4.904, 9.214], [6.215, 3.078, 1.375], [7.268, 3.149, 9.357], [10.366, 7.46, 0.142], [5.432, 0.456, 4.89], [3.994, 8.077, 8.816], [9.21, 8.484, 4.079], [9.239, 10.733, 8.249], [0.262, 0.96, 0.375], [4.09, 6.08, 1.796], [0.7, 5.734, 5.483], [4.741, 9.028, 5.578], [1.322, 9.183, 10.509], [0.609, 8.348, 4.102], [10.843, 10.284, 5.749], [2.266, 8.686, 6.737], [1.471, 7.312, 8.808], [6.937, 7.06, 4.692], [7.493, 9.948, 2.378], [0.905, 11.076, 3.556], [5.803, 10.378, 10.352], [9.139, 4.813, 0.614], [5.2, 6.855, 6.687], [6.755, 5.629, 0.268], [5.146, 4.274, 8.043], [8.425, 2.218, 7.211], [0.854, 10.227, 8.012], [0.367, 1.521, 7.586], [10.286, 4.711, 7.517], [2.922, 0.746, 0.74], [2.664, 0.38, 5.921], [10.596, 5.919, 2.859], [0.55, 1.868, 5.157], [9.923, 2.377, 9.517], [3.842, 1.517, 3.028], [1.305, 3.884, 6.982], [2.24, 9.467, 1.738], [10.611, 7.261, 7.385], [3.808, 10.223, 3.434], [5.7, 0.301, 1.805], [0.691, 3.959, 0.943], [7.627, 4.982, 6.884], [1.413, 1.907, 2.458], [4.196, 1.51, 7.683], [1.505, 6.951, 1.748], [9.651, 0.289, 3.611]], "Ta": [[4.226, 1.627, 5.777], [8.467, 1.052, 8.784], [3.511, 7.664, 5.885], [2.21, 9.096, 8.775], [0.882, 5.937, 7.653], [10.518, 9.79, 3.885], [8.635, 6.734, 0.034], [4.407, 5.903, 8.367], [6.533, 8.308, 6.143], [10.97, 1.644, 3.372], [7.505, 8.151, 3.235], [4.886, 0.571, 9.206], [5.718, 10.466, 3.458], [1.309, 3.722, 5.056], [8.974, 6.121, 7.629], [0.694, 8.491, 0.891], [2.526, 0.054, 2.53], [5.864, 8.602, 9.614], [0.175, 3.124, 8.558], [4.973, 6.199, 0.173], [0.91, 6.556, 3.717], [1.607, 2.223, 0.378], [6.893, 3.362, 7.482], [4.728, 2.029, 1.348]], "Ti": [[10.385, 4.316, 1.883], [0.967, 0.206, 6.505]], "Zn": [[7.133, 10.743, 0.613], [3.663, 8.066, 2.464], [9.706, 1.5, 0.259], [7.334, 3.768, 11.165], [10.282, 9.294, 7.449], [2.491, 4.933, 1.669]]}}, "run_times": ["melt and quench on the learned potential PET-MAD-S 1.6 (with VASP's single points, to correct its pressure), 6 runs (102 atoms): 6,318 to 8,492 s each on 4 vCPUs (AMD EPYC).", "r²SCAN+rVV10 relaxation in VASP, 6 runs (102 atoms): 814 to 3,129 s each on 16 vCPUs (AMD EPYC, Intel Xeon).", "r²SCAN response to a field in VASP, 4 runs (102 atoms): 1,571 to 3,967 s each on 16 vCPUs (AMD EPYC).", "r²SCAN response to a field in VASP (again, by damped steps, as the Born charges had missed their sum rule) (102 atoms): 3,952 s on 16 vCPUs (AMD EPYC).", "r²SCAN+rVV10 force constants in VASP, 4 runs (102 atoms): 862 to 1,753 s each on 16 vCPUs (AMD EPYC, Intel Xeon).", "r²SCAN+rVV10 elastic constants in VASP, 6 runs (102 atoms): 1,440 to 3,256 s each on 16 vCPUs (AMD EPYC, Intel Xeon).", "HSE06 levels in VASP, 4 runs (102 atoms): 221 to 235 s each on 16 vCPUs (AMD EPYC, Intel Xeon).", "r²SCAN optical spectrum in VASP, 4 runs (102 atoms): 568 to 1,277 s each on 16 vCPUs (AMD EPYC, Intel Xeon)."]}